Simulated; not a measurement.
{"material": "amorphous SiO₂/largely crystalline HfO₂ with an oxide layer of 75% P and 25% Nd", "family": "dipole layers between amorphous silica and largely crystalline hafnia", "design": {"dopant": "P", "codopant": "Nd", "share": 25}, "added_cations_1e14_per_cm2": {"Nd": 1.81, "P": 5.44}, "method": "Learned potentials made this structure. NEP89 quenched the two films, and PET-MAD relaxed them, and then, with every mass set to 25 u, melted the middle of the stack at 5000 K, held it at 3200 K for 4.5 ps, cooled it to 1400 K in 9 ps and then to 100 K, and relaxed it. r²SCAN in our DFT code at 500 eV (PAW, Γ point, dipole correction) then relaxed it for up to 12 steps, towards 0.12 eV/Å. Atoms tagged 0 stayed where the potentials put them, and those tagged 2 moved as one body. The undoped stacks' and crystalline oxides' values were calculated beforehand in our DFT code, with the same PAW files. A threshold shift is the vacuum step of a blank, which is the same stack with a layer of HfO₂, less this stack's. The learned potential is poor for open 4f shells, so it melted La in place of Nd, and only the DFT relaxation tells the two apart. There Nd is trivalent, with its 4f electrons held in the core, so their levels are left out of the gap. In trials with P alone, no chain of bonds joined the silica to the hafnia in 3 of 16 cells. The shift of such a cell is that of two separate faces with the oxide between them, and not of a bonded gate stack.", "check_against_measurements": "This method missed its check: for six elements, differences between mean shifts were 0.32 V off, where 0.25 was allowed and predicting no change gives 0.44. That supports a large change's direction, and not its size. The other quantities are unchecked. No measured shift was compared for Nd. No measured shift was compared for P.", "limits": "There is no silicon channel, gate metal or fixed charge, and the layer was put at the interface by hand. The potentials have no explicit long-range electrostatics. PET-MAD's energies favour large dipoles more than r²SCAN's do, so it probably exaggerates differences between layers. The slab's free faces can set its gap. The melt's height is fixed by an assumed volume for each oxide, which the added thickness mostly repeats.", "note": "This is one small glass. Its step scatters from glass to glass by 0.6 to 1.2 V, depending on the layer, so only the mean of many is a prediction. A state's shares are as our DFT code divides it among the atoms, and another division would give other shares.", "caution": "Some of these results are doubtful; see the notes after them.", "zero_of_the_shifts": "The blank only adds HfO₂ to HfO₂, which should shift nothing, yet its vacuum step lies 0.26 ± 0.05 V from that of the stack with no layer, for an unknown cause. So the zero of these shifts is unsure by about that much, and those from the blank were mostly more negative than the measured ones.", "threshold_shift_of_all_cells_V": {"mean": -0.706, "standard_error": 0.099, "cells": 126, "mean_from_the_stack_with_no_layer": -0.432}, "r2SCAN": {"vacuum_step_hafnia_less_silica_eV": -0.517, "slab_gap_eV": 4.066, "highest_filled_state_shares": {"Si": 0.0, "O": 0.96, "Hf": 0.04, "P": 0.0, "Nd": 0.0}, "lowest_empty_state_shares": {"Si": 0.0, "O": 0.41, "Hf": 0.59, "P": 0.0, "Nd": 0.0}, "threshold_shift_V": -1.011, "largest_force_left_eV_per_angstrom": 0.104, "dopants": {"Nd": {"effective_coordination_number": 5.33, "oxygen_bond_angstrom": 2.378, "share_of_its_oxygens_on_Si": 0.0, "share_of_its_oxygens_on_Hf": 0.55}, "P": {"effective_coordination_number": 3.95, "oxygen_bond_angstrom": 1.537, "share_of_its_oxygens_on_Si": 0.04, "share_of_its_oxygens_on_Hf": 0.7}}, "Si_O_Si_bridges": 46, "oxygens_on_one_Si": 4, "O_O_bonds": 0}, "structure_from_the_learned_potentials": {"cell_angstrom": [10.5, 10.5, 30.0], "elements": "Si O O O O O O O O O Si O Si O O Si Si Si O O O O Si O O O O O Si O O Si O O O Si Si O O O O O O O O Si O Si O O Si Si Si O Si Si Si Si O O Si O O Si O O O Si O O Si O O O Hf Hf Hf O O Hf Hf O O O O Hf O O O Hf O O Hf O O O Hf O O Hf Hf Hf O Hf O O O O Hf O Hf O O O Hf Hf O O O O Hf O Hf O Hf O O O O Hf O O O O O O O Hf O O O O Hf Hf P Nd P O O O P O O P O O Nd O O O O O O P O P O O O O", "tags": "10111111100010110000100100100100111111000100100010111111100011001100011121121111111122221112121212122121122122222111212221212212122211211121122211111111111111111111111111", "positions_angstrom": [[6.832, 4.167, 11.314], [1.604, 3.578, 8.533], [8.983, 1.515, 9.661], [0.919, 2.866, 11.066], [7.433, 5.564, 12.039], [8.054, 9.585, 9.606], [7.119, 0.567, 11.494], [6.141, 4.683, 9.935], [5.473, 9.368, 10.437], [5.848, 6.997, 8.896], [1.526, 3.075, 7.0], [8.261, 9.441, 5.269], [8.428, 1.518, 11.196], [1.726, 1.472, 6.935], [9.727, 6.892, 11.858], [0.496, 7.404, 12.737], [8.939, 3.014, 5.915], [4.393, 4.19, 6.942], [9.164, 0.213, 7.392], [5.529, 4.785, 5.884], [4.767, 1.373, 10.29], [5.599, 0.946, 6.097], [9.341, 0.075, 5.774], [0.298, 9.007, 12.995], [7.541, 5.536, 7.453], [2.897, 3.779, 6.336], [10.142, 2.72, 13.259], [0.413, 10.182, 5.512], [8.28, 0.438, 8.712], [1.919, 7.302, 11.968], [4.138, 5.215, 8.175], [7.196, 8.347, 5.901], [1.549, 5.285, 10.408], [7.445, 8.241, 11.731], [0.547, 9.726, 10.442], [0.368, 10.284, 11.984], [1.701, 9.246, 9.369], [5.617, 3.412, 12.043], [1.435, 9.415, 7.752], [3.192, 10.084, 5.864], [8.231, 4.339, 5.212], [9.499, 0.638, 12.025], [5.116, 2.912, 7.638], [6.744, 0.899, 8.427], [8.308, 6.679, 9.712], [7.1, 5.345, 5.894], [7.702, 2.66, 6.939], [7.386, 6.855, 8.397], [2.934, 10.059, 10.025], [7.171, 6.848, 5.213], [1.89, 3.747, 10.112], [4.994, 5.748, 9.438], [1.118, 2.48, 12.631], [8.047, 3.095, 11.332], [4.471, 10.398, 9.69], [8.231, 6.872, 11.315], [7.012, 9.558, 10.864], [1.708, 10.411, 6.496], [7.702, 8.119, 7.43], [9.097, 1.572, 5.123], [4.417, 2.43, 11.485], [3.969, 1.718, 12.842], [4.488, 10.1, 8.093], [6.295, 1.896, 7.236], [1.986, 7.657, 9.412], [1.426, 0.868, 12.631], [5.653, 8.899, 5.919], [4.717, 10.113, 6.484], [10.487, 3.394, 6.426], [3.375, 3.412, 10.674], [2.391, 6.635, 10.589], [3.98, 6.284, 10.574], [4.682, 5.935, 24.877], [3.52, 5.36, 20.466], [1.623, 5.032, 14.885], [6.12, 9.438, 23.35], [7.109, 1.241, 19.785], [6.949, 4.593, 16.307], [8.968, 0.05, 19.423], [10.496, 0.808, 20.444], [7.278, 5.325, 14.632], [5.391, 5.818, 14.223], [5.294, 2.143, 18.986], [1.22, 10.342, 16.916], [2.24, 5.937, 24.825], [0.87, 2.437, 23.345], [9.932, 9.437, 24.876], [5.006, 0.688, 23.059], [2.046, 3.444, 13.564], [6.109, 3.118, 17.335], [8.516, 4.894, 19.765], [10.254, 7.687, 23.062], [7.071, 6.317, 19.492], [5.007, 7.686, 23.063], [5.448, 10.295, 20.391], [10.256, 4.188, 23.061], [10.317, 7.613, 20.684], [2.24, 2.437, 24.818], [4.631, 6.894, 16.396], [8.786, 4.185, 24.454], [6.123, 2.437, 23.355], [5.067, 4.053, 20.463], [9.932, 5.936, 24.876], [3.591, 1.72, 14.812], [3.567, 10.337, 15.162], [5.006, 4.186, 23.062], [2.281, 0.684, 22.863], [0.364, 1.771, 18.12], [0.871, 5.938, 23.35], [2.24, 9.44, 24.823], [3.534, 4.184, 24.451], [7.491, 2.439, 24.832], [7.534, 4.182, 22.869], [3.023, 6.679, 14.522], [1.95, 4.323, 20.611], [9.057, 3.901, 21.258], [7.533, 0.692, 22.87], [0.529, 2.779, 21.182], [7.533, 7.686, 22.869], [4.681, 9.436, 24.874], [3.534, 0.685, 24.448], [6.237, 2.536, 21.249], [6.12, 5.935, 23.352], [4.146, 9.609, 18.447], [3.535, 7.685, 24.452], [7.49, 9.44, 24.823], [8.519, 6.726, 15.302], [2.284, 4.188, 22.864], [1.851, 0.379, 19.982], [8.785, 7.686, 24.452], [9.934, 2.435, 24.874], [10.254, 0.686, 23.058], [5.859, 4.693, 18.744], [8.155, 3.642, 14.106], [4.681, 2.434, 24.877], [7.65, 2.056, 18.003], [5.153, 2.238, 15.857], [3.635, 0.995, 19.692], [7.491, 5.938, 24.825], [0.252, 9.435, 21.271], [0.466, 5.731, 21.263], [2.283, 7.686, 22.868], [0.871, 9.437, 23.349], [8.786, 0.686, 24.453], [4.232, 6.01, 15.236], [2.93, 8.688, 16.399], [5.528, 9.348, 19.093], [8.719, 2.087, 20.731], [5.712, 7.908, 19.466], [9.208, 1.766, 15.393], [0.724, 6.028, 17.984], [10.331, 4.068, 15.338], [6.183, 5.648, 21.198], [1.546, 1.327, 17.226], [9.738, 5.959, 17.422], [1.586, 6.185, 16.737], [9.065, 0.203, 17.152], [3.616, 4.62, 15.587], [7.56, 7.093, 17.576], [0.822, 7.271, 18.888], [9.595, 8.409, 16.751], [1.052, 4.754, 18.744], [8.528, 7.552, 20.183], [9.47, 3.02, 14.619], [2.923, 1.535, 17.891], [8.822, 7.126, 16.763], [0.542, 6.405, 13.985], [6.668, 10.019, 18.322], [3.316, 2.787, 20.571], [1.762, 2.085, 15.884]]}, "structure_after_r2SCAN": {"cell_angstrom": [10.5, 10.5, 30.0], "elements": "Si O O O O O O O O O Si O Si O O Si Si Si O O O O Si O O O O O Si O O Si O O O Si Si O O O O O O O O Si O Si O O Si Si Si O Si Si Si Si O O Si O O Si O O O Si O O Si O O O Hf Hf Hf O O Hf Hf O O O O Hf O O O Hf O O Hf O O O Hf O O Hf Hf Hf O Hf O O O O Hf O Hf O O O Hf Hf O O O O Hf O Hf O Hf O O O O Hf O O O O O O O Hf O O O O Hf Hf P Nd P O O O P O O P O O Nd O O O O O O P O P O O O O", "tags": "10111111100010110000100100100100111111000100100010111111100011001100011121121111111122221112121212122121122122222111212221212212122211211121122211111111111111111111111111", "positions_angstrom": [[6.772, 4.191, 11.318], [1.604, 3.578, 8.533], [8.963, 1.523, 9.664], [0.794, 2.963, 11.059], [7.343, 5.612, 12.004], [8.027, 9.593, 9.609], [7.078, 0.582, 11.488], [6.098, 4.669, 9.918], [5.414, 9.425, 10.435], [5.848, 6.997, 8.896], [1.526, 3.075, 7.0], [8.261, 9.441, 5.269], [8.379, 1.537, 11.192], [1.726, 1.472, 6.935], [9.682, 6.982, 11.803], [0.42, 7.433, 12.748], [8.939, 3.014, 5.915], [4.393, 4.19, 6.942], [9.164, 0.213, 7.392], [5.529, 4.785, 5.884], [4.794, 1.469, 10.23], [5.599, 0.946, 6.097], [9.341, 0.075, 5.774], [0.298, 9.051, 13.0], [7.541, 5.536, 7.453], [2.897, 3.779, 6.336], [9.951, 2.776, 13.247], [0.413, 10.182, 5.512], [8.28, 0.438, 8.712], [1.869, 7.24, 12.037], [4.138, 5.215, 8.175], [7.196, 8.347, 5.901], [1.519, 5.349, 10.33], [7.366, 8.256, 11.712], [0.548, 9.796, 10.463], [0.338, 10.343, 12.006], [1.701, 9.327, 9.384], [5.537, 3.472, 12.058], [1.435, 9.415, 7.752], [3.192, 10.084, 5.864], [8.231, 4.339, 5.212], [9.446, 0.652, 12.021], [5.116, 2.912, 7.638], [6.744, 0.899, 8.427], [8.297, 6.684, 9.709], [7.1, 5.345, 5.894], [7.702, 2.66, 6.939], [7.386, 6.855, 8.397], [2.897, 10.237, 9.982], [7.171, 6.848, 5.213], [1.822, 3.791, 10.113], [4.974, 5.76, 9.442], [0.943, 2.607, 12.638], [7.971, 3.106, 11.308], [4.457, 10.485, 9.672], [8.172, 6.898, 11.31], [6.962, 9.579, 10.852], [1.708, 10.411, 6.496], [7.702, 8.119, 7.43], [9.097, 1.572, 5.123], [4.364, 2.474, 11.452], [3.874, 1.69, 12.742], [4.488, 10.1, 8.093], [6.295, 1.896, 7.236], [2.051, 7.762, 9.499], [1.33, 0.993, 12.673], [5.653, 8.899, 5.919], [4.717, 10.113, 6.484], [10.487, 3.394, 6.426], [3.297, 3.44, 10.671], [2.381, 6.665, 10.627], [3.967, 6.292, 10.59], [4.003, 5.765, 24.946], [2.863, 5.217, 20.582], [1.36, 5.083, 14.949], [5.442, 9.268, 23.419], [6.443, 1.152, 19.767], [6.514, 4.453, 16.27], [8.459, 0.073, 19.378], [9.793, 0.635, 20.688], [6.893, 5.347, 14.701], [5.042, 6.008, 14.339], [4.652, 2.08, 18.962], [0.691, 10.291, 16.695], [1.562, 5.767, 24.894], [0.192, 2.268, 23.414], [9.254, 9.267, 24.946], [4.327, 0.518, 23.128], [1.859, 3.608, 13.524], [5.518, 3.084, 17.336], [7.848, 4.747, 19.83], [9.576, 7.518, 23.131], [6.437, 6.218, 19.584], [4.328, 7.516, 23.132], [4.702, 10.245, 20.408], [9.578, 4.018, 23.13], [9.722, 7.446, 20.76], [1.562, 2.268, 24.887], [4.279, 7.064, 16.543], [8.108, 4.016, 24.523], [5.445, 2.267, 23.424], [4.419, 3.926, 20.469], [9.254, 5.767, 24.945], [3.283, 1.483, 14.644], [3.27, 10.138, 15.068], [4.328, 4.016, 23.131], [1.603, 0.515, 22.932], [-0.136, 1.918, 17.591], [0.193, 5.768, 23.42], [1.562, 9.271, 24.892], [2.856, 4.015, 24.52], [6.813, 2.27, 24.902], [6.856, 4.013, 22.939], [2.68, 6.826, 14.692], [1.297, 4.175, 20.658], [8.393, 3.763, 21.325], [6.855, 0.523, 22.939], [-0.147, 2.638, 21.254], [6.854, 7.517, 22.938], [4.003, 9.266, 24.943], [2.856, 0.516, 24.517], [5.531, 2.395, 21.283], [5.442, 5.766, 23.421], [3.521, 9.474, 18.435], [2.857, 7.516, 24.521], [6.812, 9.271, 24.892], [8.055, 6.767, 15.421], [1.606, 4.019, 22.933], [1.055, 0.46, 19.85], [8.107, 7.517, 24.522], [9.256, 2.266, 24.943], [9.576, 0.517, 23.128], [5.229, 4.634, 18.758], [8.001, 3.86, 14.029], [4.003, 2.265, 24.946], [7.029, 1.977, 17.996], [4.654, 2.173, 15.823], [2.916, 0.912, 19.58], [6.813, 5.768, 24.894], [-0.307, 9.26, 21.343], [-0.222, 5.546, 21.325], [1.605, 7.517, 22.937], [0.192, 9.267, 23.418], [8.108, 0.517, 24.522], [3.914, 6.174, 15.386], [2.451, 8.652, 16.417], [4.878, 9.257, 19.164], [8.01, 1.942, 20.857], [5.082, 7.834, 19.59], [8.786, 1.834, 15.266], [0.229, 6.015, 18.046], [10.124, 4.046, 15.375], [5.534, 5.498, 21.255], [1.064, 1.282, 16.917], [9.25, 5.995, 17.486], [1.128, 6.222, 16.827], [8.66, 0.363, 17.133], [3.322, 4.778, 15.742], [6.983, 6.926, 17.671], [0.308, 7.211, 19.008], [8.891, 8.496, 16.987], [0.517, 4.71, 18.764], [7.937, 7.422, 20.258], [9.216, 3.091, 14.583], [2.37, 1.419, 17.733], [8.259, 7.145, 16.913], [0.297, 6.454, 14.01], [6.05, 9.922, 18.442], [2.65, 2.659, 20.529], [1.469, 1.929, 15.562]]}, "notes_on_the_results": {"known_limit": "Where our DFT code holds a lanthanide's 4f shell in the core, it uses pslibrary's PAW files with an added f projector. That projector was set by agreement with VASP, so a repeat in VASP isn't wholly independent. "}, "run_times": ["melt and quench of 2 cells with the learned potential PET-MAD, 64 runs (170 atoms): 2,519 to 5,143 s each on 4 vCPUs (AMD EPYC, Intel Xeon).", "r²SCAN relaxation in our DFT code, 127 runs (170 atoms): 147 to 1,183 s each on 16 vCPUs (AMD EPYC, Intel Xeon).", "HSE06 single point in our DFT code, 4 runs (170 atoms): 701 to 963 s each on 16 vCPUs (Intel Xeon).", "r²SCAN relaxation in our DFT code (170 atoms): 905 s on 16 vCPUs (Intel Xeon)."]}